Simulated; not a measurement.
{"formula": "CeAu2Cd", "space_group": "Fm-3m", "property": "magnetic ground state among collinear orders", "method": {"name": "r²SCAN", "program": "dft", "known_error": "On compounds of Ce, Yb and the actinides in our tests, it told rightly whether a magnet has a net moment or is an antiferromagnet in 29 of 41, and gave moments to 30 of 43 that have no magnetic order. Its competing phases and elements may have used any of our builds. Put on one zero, their energies agreed within 0.13 meV per atom in nine of ten, but about one magnetic run in fifty ended in another state."}, "notes": ["The moments are spins alone, and a site's is that within a sphere whose radius is about 0.4 of its atom's shortest bond.", "The values with spin–orbit coupling rest on a further run, with no atom moved and the spins started along c. All the others leave it out. A small change in Ce's spin doesn't show that the coupling matters little.", "The polarisation is averaged over about 0.1 eV.", "r²SCAN leaves the 4f electron of trivalent Ce at the Fermi level, which can make an insulator a metal. A partly filled 4f shell has several states in r²SCAN, and a calculation can end in one that is up to 0.1 eV per atom above the lowest.", "r²SCAN can give a metal moments that are too large, or that the real one lacks, and can choose the wrong order.", "The moment on Ce is the spin alone, without the orbital moment, which opposes the spin and is usually larger."], "caution": "Some of these results are doubtful; see the notes after them.", "values": {"magnetic_order": "ferromagnetic", "kind_of_order_is_decided_in_this_method": false, "net_moment_μB_per_formula_unit": 1.17, "magnetisation_T": 0.15, "site_moments_μB": {"Ce": 0.98}, "spin_polarisation_at_fermi_level_percent": 16, "with_spin_orbit": {"sizes_of_spin_moments_μB": {"Ce": 0.95}, "net_spin_moment_μB_per_formula_unit": 1.12}, "without_it_on_the_same_k_points": {"sizes_of_spin_moments_μB": {"Ce": 0.98}, "net_spin_moment_μB_per_formula_unit": 1.17}, "list_of_orders": [{"order": "spins opposed in 2/3 of the Ce–Ce pairs at 5.03 Å and none at 7.11 Å", "energy_meV_per_magnetic_atom": -1.1}, {"order": "parallel spins", "energy_meV_per_magnetic_atom": 0}, {"order": "spins opposed in 1/4 of the Ce–Ce pairs at 5.03 Å and half at 7.11 Å", "energy_meV_per_magnetic_atom": 2.4}, {"order": "spins opposed in half of the Ce–Ce pairs at 5.03 Å and all at 7.11 Å", "energy_meV_per_magnetic_atom": 3.2}]}, "structure": {"cell": {"a": 7.113}, "sites": [["Ce", "4a", 0, 0, 0], ["Au", "8c", 0.25, 0.25, 0.25], ["Cd", "4b", 0.5, 0.5, 0.5]], "relaxed_in": "r²SCAN", "starting_structure": "a calculated one from the Open Quantum Materials Database"}, "ground_state": {"method": "r²SCAN", "program": "dft", "energy_above_hull_meV_per_atom": 7}, "notes_on_the_results": {"notes": ["By their coarse meshes of k-points, the list's energies can be several meV off.", "The magnetic order is undecided, since the lowest states are too close to rank with confidence. One of them has opposed spins and no net moment, and the values are for another.", "This is the lowest state found from six collinear starts. The list's distances and energies, per Ce, are from rougher runs with fewer k-points, on the structure relaxed from parallel spins. With the full k-points, and relaxed only where that promised a gain, the best other state lies 3.9 meV per Ce higher. The list leaves out further states, from +87 up."]}}